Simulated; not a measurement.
{"material": "amorphous Ta₀.₈Hf₀.₂O₂.₀₆N₀.₂₃ on 4H-SiC", "family": "amorphous insulators on GaN and silicon carbide", "design": {"channel": "4H-SiC", "host": "Ta", "guest": "Hf", "share": 0.2, "nitrogen": 0.1}, "what": "one periodic stack of amorphous Ta₀.₈Hf₀.₂O₂.₀₆N₀.₂₃ and 4H-SiC(0001), with two interfaces", "formula": "Hf6Ta24C120H24N8O72Si120", "method": "Quenched from the melt with the learned potential PET-MAD, and partly relaxed in r²SCAN with the channel's inner planes held. The barriers use this stack's line-up, HSE06 edges for the channel, and dielectric-dependent PBE0 edges for the vibrating glass. The channel is two mirrored halves, whose backs are capped with hydrogen and face each other across a gap.", "check_against_measurements": {"summary": "Barriers for holes were compared with 18 photoemission values from three groups, mostly of simple oxides on GaN. A change of insulator within one group's values was 0.63 eV off, against 1.03 eV for predicting no change, but among the metal oxides alone it was hardly better than predicting no change. Barriers for electrons failed the same check (1.6 eV off, no better than no change), and oxynitrides, the interface's own dipole and the other properties are unchecked.", "properties": {"barrier for holes": {"bar": "missed, with an error in a change of 0.63 eV, where 0.5 was allowed and predicting no change gives 1.03", "least_change_taken_as_resolved": "0.65 eV"}}, "failed": {"barrier for electrons": "an error in a change of 1.63 eV, against a bar of 0.50 and 1.60 for predicting no change"}}, "known_limit": "Against 12 measured cases on GaN and SiC, ten of this method's conduction edges were within about 0.8 eV, as often high as low. MgO's was about 3 eV too low, and that of an oxide of Al and Ti 1.5 eV too high. So a change in the barrier for electrons between insulators was no better than predicting none.", "caveats": ["By our own rule, a cell is partly crystallised if its cations' strongest Bragg peak is over half a perfect crystal's. Glassy ones have 0.15 to 0.4 of it, and some lie between.", "The hybrid's gaps of these glasses can miss those of real films by about 2 eV either way. Silica's is 9.9 eV against a measured 8.9 (Afanas'ev and Stesmans, 2000), and MgO's barriers on GaN are 2.3 eV for holes and 0.1 for electrons, against a measured 1.2 and 2.8 (Supardan and colleagues, 2019)."], "quench_ps": 13.8, "partly_crystallised": false, "strongest_bragg_peak_of_the_cations": 0.241, "barriers_ev": {"electrons": 0.319, "holes": 1.607}, "r2scan_gap_at_one_k_point_ev": 2.463, "largest_force_left_ev_angstrom": 0.064, "structure_from_learned_potential": {"lattice_angstrom": [[9.228, 5.328, 0.0], [-9.228, 5.328, 0.0], [0.0, 0.0, 46.858]], "sites_fractional": [["Si", 0.9964, 0.4992, 0.5836], ["Si", 0.1601, 0.8354, 0.5863], ["Si", 0.9981, 0.0084, 0.5854], ["Si", 0.1656, 0.3402, 0.5858], ["Si", 0.3306, 0.6694, 0.5857], ["Si", 0.3325, 0.172, 0.585], ["Si", 0.5078, 0.5089, 0.5855], ["Si", 0.669, 0.8378, 0.5844], ["Si", 0.4974, 0.0033, 0.5854], ["Si", 0.6683, 0.336, 0.5844], ["Si", 0.8367, 0.6767, 0.5841], ["Si", 0.8307, 0.1674, 0.5834], ["C", 0.1649, 0.67, 0.572], ["C", 0.3298, 0.0017, 0.5727], ["C", 0.1668, 0.1732, 0.5723], ["C", 0.3356, 0.5049, 0.5726], ["C", 0.4985, 0.8357, 0.5728], ["C", 0.501, 0.3374, 0.5715], ["C", 0.6693, 0.6726, 0.5706], ["C", 0.832, 0.0027, 0.5703], ["C", 0.6641, 0.168, 0.5711], ["C", 0.833, 0.5052, 0.5716], ["C", 0.0013, 0.842, 0.5712], ["C", 0.9988, 0.3345, 0.5707], ["Si", 0.1665, 0.6675, 0.5314], ["Si", 0.3323, 0.0001, 0.5317], ["Si", 0.1666, 0.168, 0.5316], ["Si", 0.3337, 0.5007, 0.5317], ["Si", 0.4995, 0.8335, 0.5316], ["Si", 0.5, 0.3341, 0.5313], ["Si", 0.6671, 0.6676, 0.5309], ["Si", 0.8332, 0.0, 0.5307], ["Si", 0.6658, 0.1666, 0.531], ["Si", 0.8331, 0.5009, 0.5311], ["Si", 0.0005, 0.8352, 0.5312], ["Si", 0.0, 0.3332, 0.5309], ["C", 0.1667, 0.5, 0.5178], ["C", 0.3333, 0.8333, 0.5178], ["C", 0.1667, 1.0, 0.5178], ["C", 0.3333, 0.3333, 0.5178], ["C", 0.5, 0.6667, 0.5178], ["C", 0.5, 0.1667, 0.5178], ["C", 0.6667, 0.5, 0.5178], ["C", 0.8333, 0.8333, 0.5178], ["C", 0.6667, 1.0, 0.5178], ["C", 0.8333, 0.3333, 0.5178], ["C", 0.0, 0.6667, 0.5178], ["C", 0.0, 0.1667, 0.5178], ["Si", 0.1667, 0.5, 0.4774], ["Si", 0.3333, 0.8333, 0.4774], ["Si", 0.1667, 1.0, 0.4774], ["Si", 0.3333, 0.3333, 0.4774], ["Si", 0.5, 0.6667, 0.4774], ["Si", 0.5, 0.1667, 0.4774], ["Si", 0.6667, 0.5, 0.4774], ["Si", 0.8333, 0.8333, 0.4774], ["Si", 0.6667, 1.0, 0.4774], ["Si", 0.8333, 0.3333, 0.4774], ["Si", 0.0, 0.6667, 0.4774], ["Si", 0.0, 0.1667, 0.4774], ["C", 0.1667, 0.6667, 0.4639], ["C", 0.3333, 0.0, 0.4639], ["C", 0.1667, 0.1667, 0.4639], ["C", 0.3333, 0.5, 0.4639], ["C", 0.5, 0.8333, 0.4639], ["C", 0.5, 0.3333, 0.4639], ["C", 0.6667, 0.6667, 0.4639], ["C", 0.8333, 0.0, 0.4639], ["C", 0.6667, 0.1667, 0.4639], ["C", 0.8333, 0.5, 0.4639], ["C", 0.0, 0.8333, 0.4639], ["C", 0.0, 0.3333, 0.4639], ["Si", 0.1667, 0.6667, 0.4236], ["Si", 0.3333, 0.0, 0.4236], ["Si", 0.1667, 0.1667, 0.4236], ["Si", 0.3333, 0.5, 0.4236], ["Si", 0.5, 0.8333, 0.4236], ["Si", 0.5, 0.3333, 0.4236], ["Si", 0.6667, 0.6667, 0.4236], ["Si", 0.8333, 0.0, 0.4236], ["Si", 0.6667, 0.1667, 0.4236], ["Si", 0.8333, 0.5, 0.4236], ["Si", 0.0, 0.8333, 0.4236], ["Si", 0.0, 0.3333, 0.4236], ["C", 1.0, 0.5, 0.4103], ["C", 0.1667, 0.8333, 0.4103], ["C", 0.0, 0.0, 0.4103], ["C", 0.1667, 0.3333, 0.4103], ["C", 0.3333, 0.6667, 0.4103], ["C", 0.3333, 0.1667, 0.4103], ["C", 0.5, 0.5, 0.4103], ["C", 0.6667, 0.8333, 0.4103], ["C", 0.5, 1.0, 0.4103], ["C", 0.6667, 0.3333, 0.4103], ["C", 0.8333, 0.6667, 0.4103], ["C", 0.8333, 0.1667, 0.4103], ["Si", 1.0, 0.5, 0.3699], ["Si", 0.1667, 0.8333, 0.3699], ["Si", 0.0, 0.0, 0.3699], ["Si", 0.1667, 0.3333, 0.3699], ["Si", 0.3333, 0.6667, 0.3699], ["Si", 0.3333, 0.1667, 0.3699], ["Si", 0.5, 0.5, 0.3699], ["Si", 0.6667, 0.8333, 0.3699], ["Si", 0.5, 1.0, 0.3699], ["Si", 0.6667, 0.3333, 0.3699], ["Si", 0.8333, 0.6667, 0.3699], ["Si", 0.8333, 0.1667, 0.3699], ["C", 0.1667, 0.6667, 0.3564], ["C", 0.3333, 0.0, 0.3564], ["C", 0.1667, 0.1667, 0.3564], ["C", 0.3333, 0.5, 0.3564], ["C", 0.5, 0.8333, 0.3564], ["C", 0.5, 0.3333, 0.3564], ["C", 0.6667, 0.6667, 0.3564], ["C", 0.8333, 0.0, 0.3564], ["C", 0.6667, 0.1667, 0.3564], ["C", 0.8333, 0.5, 0.3564], ["C", 0.0, 0.8333, 0.3564], ["C", 0.0, 0.3333, 0.3564], ["H", 0.1667, 0.6667, 0.3336], ["H", 0.3333, 0.0, 0.3336], ["H", 0.1667, 0.1667, 0.3336], ["H", 0.3333, 0.5, 0.3336], ["H", 0.5, 0.8333, 0.3336], ["H", 0.5, 0.3333, 0.3336], ["H", 0.6667, 0.6667, 0.3336], ["H", 0.8333, 0.0, 0.3336], ["H", 0.6667, 0.1667, 0.3336], ["H", 0.8333, 0.5, 0.3336], ["H", 0.0, 0.8333, 0.3336], ["H", 0.0, 0.3333, 0.3336], ["Si", 0.0046, 0.5056, 0.0012], ["Si", 0.1666, 0.8348, 0.9999], ["Si", 0.0012, 0.0029, 0.9981], ["Si", 0.169, 0.3361, 0.0002], ["Si", 0.3362, 0.6714, 0.9998], ["Si", 0.3333, 0.1682, 0.0007], ["Si", 0.5021, 0.4998, 0.0011], ["Si", 0.6693, 0.8369, 0.9996], ["Si", 0.5048, 0.0068, 0.9991], ["Si", 0.6691, 0.3337, 0.0011], ["Si", 0.8324, 0.6661, 0.9994], ["Si", 0.8309, 0.1682, 0.9989], ["C", 0.1703, 0.6709, 0.0139], ["C", 0.3343, 0.0008, 0.0126], ["C", 0.1666, 0.1682, 0.0137], ["C", 0.3359, 0.504, 0.0128], ["C", 0.5018, 0.8371, 0.0125], ["C", 0.5012, 0.3333, 0.0142], ["C", 0.6679, 0.6687, 0.0133], ["C", 0.8355, 0.0034, 0.0129], ["C", 0.6682, 0.1683, 0.0142], ["C", 0.836, 0.5026, 0.0136], ["C", 0.9995, 0.8344, 0.0121], ["C", 0.0006, 0.3353, 0.013], ["Si", 0.1675, 0.6676, 0.054], ["Si", 0.3336, 0.0, 0.0534], ["Si", 0.1661, 0.1667, 0.0537], ["Si", 0.3337, 0.5008, 0.0536], ["Si", 0.5004, 0.8342, 0.0533], ["Si", 0.5, 0.333, 0.054], ["Si", 0.6672, 0.6673, 0.0536], ["Si", 0.8341, 0.0009, 0.0532], ["Si", 0.667, 0.1666, 0.0539], ["Si", 0.8338, 0.5005, 0.0538], ["Si", 0.9997, 0.8337, 0.0531], ["Si", 0.9996, 0.333, 0.0535], ["C", 0.1667, 0.5, 0.0671], ["C", 0.3333, 0.8333, 0.0671], ["C", 0.1667, 1.0, 0.0671], ["C", 0.3333, 0.3333, 0.0671], ["C", 0.5, 0.6667, 0.0671], ["C", 0.5, 0.1667, 0.0671], ["C", 0.6667, 0.5, 0.0671], ["C", 0.8333, 0.8333, 0.0671], ["C", 0.6667, 1.0, 0.0671], ["C", 0.8333, 0.3333, 0.0671], ["C", 0.0, 0.6667, 0.0671], ["C", 0.0, 0.1667, 0.0671], ["Si", 0.1667, 0.5, 0.1075], ["Si", 0.3333, 0.8333, 0.1075], ["Si", 0.1667, 1.0, 0.1075], ["Si", 0.3333, 0.3333, 0.1075], ["Si", 0.5, 0.6667, 0.1075], ["Si", 0.5, 0.1667, 0.1075], ["Si", 0.6667, 0.5, 0.1075], ["Si", 0.8333, 0.8333, 0.1075], ["Si", 0.6667, 1.0, 0.1075], ["Si", 0.8333, 0.3333, 0.1075], ["Si", 0.0, 0.6667, 0.1075], ["Si", 0.0, 0.1667, 0.1075], ["C", 0.1667, 0.6667, 0.1209], ["C", 0.3333, 0.0, 0.1209], ["C", 0.1667, 0.1667, 0.1209], ["C", 0.3333, 0.5, 0.1209], ["C", 0.5, 0.8333, 0.1209], ["C", 0.5, 0.3333, 0.1209], ["C", 0.6667, 0.6667, 0.1209], ["C", 0.8333, 0.0, 0.1209], ["C", 0.6667, 0.1667, 0.1209], ["C", 0.8333, 0.5, 0.1209], ["C", 0.0, 0.8333, 0.1209], ["C", 0.0, 0.3333, 0.1209], ["Si", 0.1667, 0.6667, 0.1612], ["Si", 0.3333, 0.0, 0.1612], ["Si", 0.1667, 0.1667, 0.1612], ["Si", 0.3333, 0.5, 0.1612], ["Si", 0.5, 0.8333, 0.1612], ["Si", 0.5, 0.3333, 0.1612], ["Si", 0.6667, 0.6667, 0.1612], ["Si", 0.8333, 0.0, 0.1612], ["Si", 0.6667, 0.1667, 0.1612], ["Si", 0.8333, 0.5, 0.1612], ["Si", 0.0, 0.8333, 0.1612], ["Si", 0.0, 0.3333, 0.1612], ["C", 1.0, 0.5, 0.1745], ["C", 0.1667, 0.8333, 0.1745], ["C", 0.0, 0.0, 0.1745], ["C", 0.1667, 0.3333, 0.1745], ["C", 0.3333, 0.6667, 0.1745], ["C", 0.3333, 0.1667, 0.1745], ["C", 0.5, 0.5, 0.1745], ["C", 0.6667, 0.8333, 0.1745], ["C", 0.5, 1.0, 0.1745], ["C", 0.6667, 0.3333, 0.1745], ["C", 0.8333, 0.6667, 0.1745], ["C", 0.8333, 0.1667, 0.1745], ["Si", 1.0, 0.5, 0.2149], ["Si", 0.1667, 0.8333, 0.2149], ["Si", 0.0, 0.0, 0.2149], ["Si", 0.1667, 0.3333, 0.2149], ["Si", 0.3333, 0.6667, 0.2149], ["Si", 0.3333, 0.1667, 0.2149], ["Si", 0.5, 0.5, 0.2149], ["Si", 0.6667, 0.8333, 0.2149], ["Si", 0.5, 1.0, 0.2149], ["Si", 0.6667, 0.3333, 0.2149], ["Si", 0.8333, 0.6667, 0.2149], ["Si", 0.8333, 0.1667, 0.2149], ["C", 0.1667, 0.6667, 0.2284], ["C", 0.3333, 0.0, 0.2284], ["C", 0.1667, 0.1667, 0.2284], ["C", 0.3333, 0.5, 0.2284], ["C", 0.5, 0.8333, 0.2284], ["C", 0.5, 0.3333, 0.2284], ["C", 0.6667, 0.6667, 0.2284], ["C", 0.8333, 0.0, 0.2284], ["C", 0.6667, 0.1667, 0.2284], ["C", 0.8333, 0.5, 0.2284], ["C", 0.0, 0.8333, 0.2284], ["C", 0.0, 0.3333, 0.2284], ["H", 0.1667, 0.6667, 0.2512], ["H", 0.3333, 0.0, 0.2512], ["H", 0.1667, 0.1667, 0.2512], ["H", 0.3333, 0.5, 0.2512], ["H", 0.5, 0.8333, 0.2512], ["H", 0.5, 0.3333, 0.2512], ["H", 0.6667, 0.6667, 0.2512], ["H", 0.8333, 0.0, 0.2512], ["H", 0.6667, 0.1667, 0.2512], ["H", 0.8333, 0.5, 0.2512], ["H", 0.0, 0.8333, 0.2512], ["H", 0.0, 0.3333, 0.2512], ["O", 0.4334, 0.627, 0.7278], ["Ta", 0.1021, 0.9426, 0.7216], ["N", 0.1948, 0.467, 0.6814], ["N", 0.6666, 0.3336, 0.9646], ["O", 0.8923, 0.5986, 0.7674], ["O", 0.6812, 0.8397, 0.6194], ["Ta", 0.4638, 0.3568, 0.8841], ["O", 0.6074, 0.4254, 0.7306], ["O", 0.8147, 0.6437, 0.9643], ["O", 0.137, 0.073, 0.8299], ["Hf", 0.0452, 0.8489, 0.8392], ["O", 0.1339, 0.825, 0.6211], ["N", 0.5404, 0.526, 0.6216], ["Ta", 0.1648, 0.4326, 0.7834], ["O", 0.3993, 0.9336, 0.8442], ["O", 0.3258, 0.3739, 0.8617], ["O", 0.0333, 0.3623, 0.8705], ["O", 0.5051, 0.1967, 0.6748], ["O", 0.3639, 0.5255, 0.7888], ["Ta", 0.0731, 0.2709, 0.709], ["O", 0.9936, 0.4862, 0.6183], ["O", 0.1254, 0.0448, 0.7615], ["Ta", 0.9496, 0.4947, 0.8805], ["Ta", 0.7408, 0.0906, 0.756], ["Ta", 0.9963, 0.7395, 0.6532], ["O", 0.7792, 0.8212, 0.9097], ["O", 0.7001, 0.0734, 0.8462], ["Ta", 0.2, 0.7018, 0.9398], ["O", 0.0101, 0.1804, 0.9192], ["N", 0.0064, 0.0094, 0.9613], ["O", 0.6007, 0.9152, 0.7442], ["O", 0.0519, 0.5142, 0.795], ["O", 0.8331, 0.878, 0.6635], ["Ta", 0.8316, 0.1786, 0.8781], ["O", 0.3793, 0.8707, 0.677], ["O", 0.2816, 0.6989, 0.7673], ["O", 0.7946, 0.6215, 0.667], ["O", 0.3296, 0.6805, 0.9638], ["Hf", 0.9975, 0.3412, 0.9416], ["O", 0.0243, 0.6495, 0.8563], ["O", 0.598, 0.3273, 0.9151], ["O", 0.0661, 0.6206, 0.6636], ["O", 0.7947, 0.3379, 0.8622], ["O", 0.9356, 0.0929, 0.8648], ["Ta", 0.1523, 0.5159, 0.6429], ["Ta", 0.3875, 0.5289, 0.6942], ["O", 0.8493, 0.7011, 0.6188], ["Ta", 0.6405, 0.1785, 0.9361], ["O", 0.6556, 0.6756, 0.7678], ["Ta", 0.8623, 0.0536, 0.6475], ["Ta", 0.6808, 0.6931, 0.6472], ["O", 0.1597, 0.8221, 0.8064], ["O", 0.0394, 0.0849, 0.7137], ["O", 0.6769, 0.8455, 0.9652], ["O", 0.6679, 0.3293, 0.6193], ["Ta", 0.7578, 0.6174, 0.7461], ["O", 0.5128, 0.4908, 0.9663], ["Ta", 0.6568, 0.489, 0.9432], ["Hf", 0.1261, 0.2479, 0.8491], ["N", 0.173, 0.3395, 0.9633], ["Ta", 0.5135, 0.0245, 0.6604], ["O", 0.1645, 0.9424, 0.876], ["Ta", 0.4402, 0.2806, 0.7092], ["Hf", 0.8232, 0.9785, 0.9374], ["O", 0.4402, 0.1843, 0.8668], ["Ta", 0.5614, 0.0043, 0.819], ["O", 0.0897, 0.537, 0.9147], ["O", 0.1605, 0.3656, 0.6205], ["O", 0.6881, 0.0313, 0.6674], ["O", 0.8373, 0.3132, 0.9129], ["N", 0.2933, 0.3275, 0.7137], ["O", 0.3085, 0.6589, 0.6215], ["O", 0.8524, 0.7796, 0.8559], ["O", 0.8603, 0.2013, 0.7261], ["O", 0.7155, 0.0507, 0.9086], ["O", 0.3414, 0.1868, 0.62], ["Ta", 0.1106, 0.7002, 0.7762], ["O", 0.824, 0.156, 0.6178], ["O", 0.4826, 0.0661, 0.9113], ["O", 0.114, 0.3761, 0.7455], ["O", 0.6193, 0.5052, 0.8618], ["O", 0.9833, 0.2086, 0.6709], ["N", 0.0918, 0.2661, 0.8068], ["O", 0.8478, 0.5823, 0.9047], ["O", 0.5315, 0.6808, 0.6707], ["Ta", 0.1764, 0.1838, 0.9433], ["N", 0.8195, 0.1732, 0.9618], ["O", 0.488, 0.0006, 0.6204], ["O", 0.3111, 0.0847, 0.7185], ["O", 0.132, 0.8076, 0.7419], ["O", 0.0259, 0.5201, 0.966], ["O", 0.5477, 0.8443, 0.8038], ["O", 0.2822, 0.814, 0.9082], ["O", 0.2994, 0.2443, 0.9111], ["O", 0.5196, 0.0298, 0.9644], ["O", 0.8581, 0.0511, 0.7776], ["Hf", 0.4828, 0.7133, 0.7668], ["O", 0.32, 0.1676, 0.966], ["O", 0.6333, 0.1305, 0.7861], ["Ta", 0.7484, 0.6661, 0.886], ["Ta", 0.0308, 0.0516, 0.7931], ["O", 0.4915, 0.4247, 0.6775], ["O", 0.1634, 0.8207, 0.9643], ["O", 0.564, 0.5392, 0.9114], ["O", 0.0833, 0.8797, 0.6821], ["Hf", 0.5119, 0.3371, 0.6398], ["Ta", 0.3536, 0.9877, 0.8803], ["O", 0.8817, 0.7813, 0.7259], ["O", 0.9317, 0.8614, 0.8039], ["O", 0.989, 0.0283, 0.6196]]}, "structure_after_r2scan": {"lattice_angstrom": [[9.228, 5.328, 0.0], [-9.228, 5.328, 0.0], [0.0, 0.0, 46.858]], "sites_fractional": [["Si", 0.9968, 0.4957, 0.5835], ["Si", 0.1598, 0.831, 0.5861], ["Si", 0.9981, 0.0038, 0.5846], ["Si", 0.1648, 0.336, 0.5853], ["Si", 0.3303, 0.6653, 0.5855], ["Si", 0.3312, 0.1673, 0.5847], ["Si", 0.5066, 0.5035, 0.5855], ["Si", 0.6689, 0.8333, 0.5846], ["Si", 0.4971, 0.9991, 0.5849], ["Si", 0.6686, 0.3318, 0.5841], ["Si", 0.8365, 0.6717, 0.5838], ["Si", 0.8306, 0.1634, 0.5836], ["C", 0.165, 0.6666, 0.5719], ["C", 0.3294, 0.998, 0.5725], ["C", 0.1663, 0.1697, 0.572], ["C", 0.3353, 0.5012, 0.5726], ["C", 0.4987, 0.832, 0.5728], ["C", 0.5005, 0.3332, 0.5714], ["C", 0.6686, 0.6685, 0.5708], ["C", 0.8314, 0.9987, 0.5703], ["C", 0.6644, 0.1642, 0.5711], ["C", 0.8332, 0.5014, 0.5714], ["C", 0.0011, 0.8377, 0.571], ["C", 0.9979, 0.3308, 0.5707], ["Si", 0.1665, 0.667, 0.5314], ["Si", 0.3321, 0.9993, 0.5316], ["Si", 0.1665, 0.1674, 0.5314], ["Si", 0.3338, 0.5001, 0.5317], ["Si", 0.4997, 0.8328, 0.5316], ["Si", 0.5, 0.3334, 0.5312], ["Si", 0.667, 0.667, 0.5309], ["Si", 0.8329, 0.9993, 0.5308], ["Si", 0.666, 0.1659, 0.531], ["Si", 0.8331, 0.5002, 0.531], ["Si", 0.0004, 0.8344, 0.5311], ["Si", 0.9997, 0.3325, 0.5309], ["C", 0.1667, 0.5, 0.5178], ["C", 0.3333, 0.8333, 0.5178], ["C", 0.1667, 1.0, 0.5178], ["C", 0.3333, 0.3333, 0.5178], ["C", 0.5, 0.6667, 0.5178], ["C", 0.5, 0.1667, 0.5178], ["C", 0.6667, 0.5, 0.5178], ["C", 0.8333, 0.8333, 0.5178], ["C", 0.6667, 1.0, 0.5178], ["C", 0.8333, 0.3333, 0.5178], ["C", 0.0, 0.6667, 0.5178], ["C", 0.0, 0.1667, 0.5178], ["Si", 0.1667, 0.5, 0.4774], ["Si", 0.3333, 0.8333, 0.4774], ["Si", 0.1667, 1.0, 0.4774], ["Si", 0.3333, 0.3333, 0.4774], ["Si", 0.5, 0.6667, 0.4774], ["Si", 0.5, 0.1667, 0.4774], ["Si", 0.6667, 0.5, 0.4774], ["Si", 0.8333, 0.8333, 0.4774], ["Si", 0.6667, 1.0, 0.4774], ["Si", 0.8333, 0.3333, 0.4774], ["Si", 0.0, 0.6667, 0.4774], ["Si", 0.0, 0.1667, 0.4774], ["C", 0.1667, 0.6667, 0.4639], ["C", 0.3333, 0.0, 0.4639], ["C", 0.1667, 0.1667, 0.4639], ["C", 0.3333, 0.5, 0.4639], ["C", 0.5, 0.8333, 0.4639], ["C", 0.5, 0.3333, 0.4639], ["C", 0.6667, 0.6667, 0.4639], ["C", 0.8333, 0.0, 0.4639], ["C", 0.6667, 0.1667, 0.4639], ["C", 0.8333, 0.5, 0.4639], ["C", 0.0, 0.8333, 0.4639], ["C", 0.0, 0.3333, 0.4639], ["Si", 0.1667, 0.6667, 0.4236], ["Si", 0.3333, 0.0, 0.4236], ["Si", 0.1667, 0.1667, 0.4236], ["Si", 0.3333, 0.5, 0.4236], ["Si", 0.5, 0.8333, 0.4236], ["Si", 0.5, 0.3333, 0.4236], ["Si", 0.6667, 0.6667, 0.4236], ["Si", 0.8333, 0.0, 0.4236], ["Si", 0.6667, 0.1667, 0.4236], ["Si", 0.8333, 0.5, 0.4236], ["Si", 0.0, 0.8333, 0.4236], ["Si", 0.0, 0.3333, 0.4236], ["C", 1.0, 0.5, 0.4103], ["C", 0.1667, 0.8333, 0.4103], ["C", 0.0, 0.0, 0.4103], ["C", 0.1667, 0.3333, 0.4103], ["C", 0.3333, 0.6667, 0.4103], ["C", 0.3333, 0.1667, 0.4103], ["C", 0.5, 0.5, 0.4103], ["C", 0.6667, 0.8333, 0.4103], ["C", 0.5, 1.0, 0.4103], ["C", 0.6667, 0.3333, 0.4103], ["C", 0.8333, 0.6667, 0.4103], ["C", 0.8333, 0.1667, 0.4103], ["Si", 1.0, 0.5, 0.3699], ["Si", 0.1667, 0.8333, 0.3699], ["Si", 0.0, 0.0, 0.3699], ["Si", 0.1667, 0.3333, 0.3699], ["Si", 0.3333, 0.6667, 0.3699], ["Si", 0.3333, 0.1667, 0.3699], ["Si", 0.5, 0.5, 0.3699], ["Si", 0.6667, 0.8333, 0.3699], ["Si", 0.5, 1.0, 0.3699], ["Si", 0.6667, 0.3333, 0.3699], ["Si", 0.8333, 0.6667, 0.3699], ["Si", 0.8333, 0.1667, 0.3699], ["C", 0.1667, 0.6667, 0.3564], ["C", 0.3333, 0.0, 0.3564], ["C", 0.1667, 0.1667, 0.3564], ["C", 0.3333, 0.5, 0.3564], ["C", 0.5, 0.8333, 0.3564], ["C", 0.5, 0.3333, 0.3564], ["C", 0.6667, 0.6667, 0.3564], ["C", 0.8333, 0.0, 0.3564], ["C", 0.6667, 0.1667, 0.3564], ["C", 0.8333, 0.5, 0.3564], ["C", 0.0, 0.8333, 0.3564], ["C", 0.0, 0.3333, 0.3564], ["H", 0.1667, 0.6667, 0.3336], ["H", 0.3333, 0.0, 0.3336], ["H", 0.1667, 0.1667, 0.3336], ["H", 0.3333, 0.5, 0.3336], ["H", 0.5, 0.8333, 0.3336], ["H", 0.5, 0.3333, 0.3336], ["H", 0.6667, 0.6667, 0.3336], ["H", 0.8333, 0.0, 0.3336], ["H", 0.6667, 0.1667, 0.3336], ["H", 0.8333, 0.5, 0.3336], ["H", 0.0, 0.8333, 0.3336], ["H", 0.0, 0.3333, 0.3336], ["Si", 0.003, 0.5016, 0.0012], ["Si", 0.165, 0.8307, 0.9998], ["Si", 0.0011, 0.9993, 0.9984], ["Si", 0.168, 0.3327, 0.0001], ["Si", 0.335, 0.6681, 0.0001], ["Si", 0.3323, 0.1658, 0.0008], ["Si", 0.501, 0.4977, 0.0014], ["Si", 0.6681, 0.8338, 0.9998], ["Si", 0.5025, 0.0039, 0.9996], ["Si", 0.668, 0.3315, 0.0017], ["Si", 0.8311, 0.6625, 0.9998], ["Si", 0.8283, 0.1641, 0.9989], ["C", 0.169, 0.6676, 0.0139], ["C", 0.3323, 0.9981, 0.0126], ["C", 0.1662, 0.1658, 0.0139], ["C", 0.3347, 0.5012, 0.0128], ["C", 0.5008, 0.8348, 0.0125], ["C", 0.4998, 0.3313, 0.0143], ["C", 0.6668, 0.6663, 0.0135], ["C", 0.8346, 0.0004, 0.0128], ["C", 0.6665, 0.1656, 0.0145], ["C", 0.8355, 0.5, 0.0139], ["C", 0.9987, 0.831, 0.0122], ["C", 0.9993, 0.3319, 0.0129], ["Si", 0.1672, 0.667, 0.054], ["Si", 0.333, 0.9994, 0.0534], ["Si", 0.166, 0.1663, 0.0537], ["Si", 0.3335, 0.5002, 0.0536], ["Si", 0.5001, 0.8338, 0.0533], ["Si", 0.4997, 0.3326, 0.0541], ["Si", 0.667, 0.6669, 0.0537], ["Si", 0.834, 0.0005, 0.0532], ["Si", 0.6667, 0.1662, 0.0541], ["Si", 0.8338, 0.5, 0.0539], ["Si", 0.9995, 0.8329, 0.0532], ["Si", 0.9994, 0.3323, 0.0535], ["C", 0.1667, 0.5, 0.0671], ["C", 0.3333, 0.8333, 0.0671], ["C", 0.1667, 1.0, 0.0671], ["C", 0.3333, 0.3333, 0.0671], ["C", 0.5, 0.6667, 0.0671], ["C", 0.5, 0.1667, 0.0671], ["C", 0.6667, 0.5, 0.0671], ["C", 0.8333, 0.8333, 0.0671], ["C", 0.6667, 1.0, 0.0671], ["C", 0.8333, 0.3333, 0.0671], ["C", 0.0, 0.6667, 0.0671], ["C", 0.0, 0.1667, 0.0671], ["Si", 0.1667, 0.5, 0.1075], ["Si", 0.3333, 0.8333, 0.1075], ["Si", 0.1667, 1.0, 0.1075], ["Si", 0.3333, 0.3333, 0.1075], ["Si", 0.5, 0.6667, 0.1075], ["Si", 0.5, 0.1667, 0.1075], ["Si", 0.6667, 0.5, 0.1075], ["Si", 0.8333, 0.8333, 0.1075], ["Si", 0.6667, 1.0, 0.1075], ["Si", 0.8333, 0.3333, 0.1075], ["Si", 0.0, 0.6667, 0.1075], ["Si", 0.0, 0.1667, 0.1075], ["C", 0.1667, 0.6667, 0.1209], ["C", 0.3333, 0.0, 0.1209], ["C", 0.1667, 0.1667, 0.1209], ["C", 0.3333, 0.5, 0.1209], ["C", 0.5, 0.8333, 0.1209], ["C", 0.5, 0.3333, 0.1209], ["C", 0.6667, 0.6667, 0.1209], ["C", 0.8333, 0.0, 0.1209], ["C", 0.6667, 0.1667, 0.1209], ["C", 0.8333, 0.5, 0.1209], ["C", 0.0, 0.8333, 0.1209], ["C", 0.0, 0.3333, 0.1209], ["Si", 0.1667, 0.6667, 0.1612], ["Si", 0.3333, 0.0, 0.1612], ["Si", 0.1667, 0.1667, 0.1612], ["Si", 0.3333, 0.5, 0.1612], ["Si", 0.5, 0.8333, 0.1612], ["Si", 0.5, 0.3333, 0.1612], ["Si", 0.6667, 0.6667, 0.1612], ["Si", 0.8333, 0.0, 0.1612], ["Si", 0.6667, 0.1667, 0.1612], ["Si", 0.8333, 0.5, 0.1612], ["Si", 0.0, 0.8333, 0.1612], ["Si", 0.0, 0.3333, 0.1612], ["C", 1.0, 0.5, 0.1745], ["C", 0.1667, 0.8333, 0.1745], ["C", 0.0, 0.0, 0.1745], ["C", 0.1667, 0.3333, 0.1745], ["C", 0.3333, 0.6667, 0.1745], ["C", 0.3333, 0.1667, 0.1745], ["C", 0.5, 0.5, 0.1745], ["C", 0.6667, 0.8333, 0.1745], ["C", 0.5, 1.0, 0.1745], ["C", 0.6667, 0.3333, 0.1745], ["C", 0.8333, 0.6667, 0.1745], ["C", 0.8333, 0.1667, 0.1745], ["Si", 1.0, 0.5, 0.2149], ["Si", 0.1667, 0.8333, 0.2149], ["Si", 0.0, 0.0, 0.2149], ["Si", 0.1667, 0.3333, 0.2149], ["Si", 0.3333, 0.6667, 0.2149], ["Si", 0.3333, 0.1667, 0.2149], ["Si", 0.5, 0.5, 0.2149], ["Si", 0.6667, 0.8333, 0.2149], ["Si", 0.5, 1.0, 0.2149], ["Si", 0.6667, 0.3333, 0.2149], ["Si", 0.8333, 0.6667, 0.2149], ["Si", 0.8333, 0.1667, 0.2149], ["C", 0.1667, 0.6667, 0.2284], ["C", 0.3333, 0.0, 0.2284], ["C", 0.1667, 0.1667, 0.2284], ["C", 0.3333, 0.5, 0.2284], ["C", 0.5, 0.8333, 0.2284], ["C", 0.5, 0.3333, 0.2284], ["C", 0.6667, 0.6667, 0.2284], ["C", 0.8333, 0.0, 0.2284], ["C", 0.6667, 0.1667, 0.2284], ["C", 0.8333, 0.5, 0.2284], ["C", 0.0, 0.8333, 0.2284], ["C", 0.0, 0.3333, 0.2284], ["H", 0.1667, 0.6667, 0.2512], ["H", 0.3333, 0.0, 0.2512], ["H", 0.1667, 0.1667, 0.2512], ["H", 0.3333, 0.5, 0.2512], ["H", 0.5, 0.8333, 0.2512], ["H", 0.5, 0.3333, 0.2512], ["H", 0.6667, 0.6667, 0.2512], ["H", 0.8333, 0.0, 0.2512], ["H", 0.6667, 0.1667, 0.2512], ["H", 0.8333, 0.5, 0.2512], ["H", 0.0, 0.8333, 0.2512], ["H", 0.0, 0.3333, 0.2512], ["O", 0.4289, 0.5956, 0.7286], ["Ta", 0.1059, 0.9165, 0.7221], ["N", 0.1929, 0.4522, 0.6807], ["N", 0.6658, 0.3318, 0.9651], ["O", 0.8955, 0.5707, 0.7671], ["O", 0.6826, 0.8318, 0.6199], ["Ta", 0.466, 0.3418, 0.8838], ["O", 0.6086, 0.3963, 0.7299], ["O", 0.8115, 0.6363, 0.9648], ["O", 0.1474, 0.0525, 0.8293], ["Hf", 0.0511, 0.8263, 0.8394], ["O", 0.1337, 0.8164, 0.6211], ["N", 0.5383, 0.5153, 0.6218], ["Ta", 0.1693, 0.4097, 0.7824], ["O", 0.4211, 0.9214, 0.845], ["O", 0.3388, 0.3672, 0.8598], ["O", 0.0446, 0.3439, 0.8703], ["O", 0.5029, 0.1774, 0.6739], ["O", 0.3688, 0.4921, 0.7884], ["Ta", 0.0711, 0.2417, 0.7086], ["O", 0.9961, 0.4842, 0.6183], ["O", 0.1336, 0.0167, 0.762], ["Ta", 0.9511, 0.4665, 0.879], ["Ta", 0.7453, 0.059, 0.755], ["Ta", 0.9955, 0.7276, 0.6526], ["O", 0.7944, 0.7888, 0.9137], ["O", 0.725, 0.0448, 0.844], ["Ta", 0.1955, 0.6894, 0.9405], ["O", 0.0071, 0.1684, 0.9194], ["N", 0.0091, 0.0045, 0.9617], ["O", 0.6045, 0.882, 0.744], ["O", 0.0512, 0.4844, 0.7951], ["O", 0.8395, 0.8624, 0.6626], ["Ta", 0.8442, 0.1503, 0.8777], ["O", 0.3745, 0.849, 0.6754], ["O", 0.2818, 0.6627, 0.7685], ["O", 0.791, 0.6031, 0.6665], ["O", 0.3275, 0.6722, 0.9641], ["Hf", 0.9947, 0.3307, 0.9414], ["O", 0.0179, 0.6199, 0.8545], ["O", 0.5902, 0.3136, 0.9166], ["O", 0.0629, 0.6086, 0.6642], ["O", 0.7997, 0.3064, 0.8611], ["O", 0.9597, 0.0747, 0.8656], ["Ta", 0.1539, 0.5093, 0.6426], ["Ta", 0.3826, 0.5066, 0.6939], ["O", 0.8479, 0.6902, 0.6186], ["Ta", 0.643, 0.175, 0.9378], ["O", 0.6603, 0.645, 0.7678], ["Ta", 0.8586, 0.0354, 0.6464], ["Ta", 0.6801, 0.678, 0.6474], ["O", 0.1643, 0.7938, 0.8067], ["O", 0.039, 0.058, 0.7155], ["O", 0.6752, 0.8388, 0.9652], ["O", 0.6685, 0.3235, 0.619], ["Ta", 0.7612, 0.5876, 0.7455], ["O", 0.5108, 0.4876, 0.9663], ["Ta", 0.6534, 0.485, 0.9437], ["Hf", 0.1396, 0.2306, 0.8478], ["N", 0.1697, 0.3311, 0.9631], ["Ta", 0.5108, 0.005, 0.6598], ["O", 0.1752, 0.9157, 0.8751], ["Ta", 0.4416, 0.2576, 0.7081], ["Hf", 0.8239, 0.9556, 0.9369], ["O", 0.437, 0.1655, 0.8679], ["Ta", 0.5778, 0.9796, 0.8187], ["O", 0.0889, 0.5227, 0.9144], ["O", 0.1596, 0.3589, 0.6203], ["O", 0.6852, 0.0109, 0.667], ["O", 0.8324, 0.2863, 0.9119], ["N", 0.2892, 0.3009, 0.7116], ["O", 0.3098, 0.6529, 0.6215], ["O", 0.863, 0.7726, 0.8573], ["O", 0.8605, 0.1747, 0.7251], ["O", 0.7294, 0.0134, 0.9051], ["O", 0.3374, 0.1789, 0.6197], ["Ta", 0.1123, 0.6709, 0.7766], ["O", 0.8251, 0.1487, 0.6182], ["O", 0.5114, 0.0534, 0.9091], ["O", 0.1129, 0.3495, 0.7451], ["O", 0.6316, 0.4808, 0.862], ["O", 0.9855, 0.1825, 0.6709], ["N", 0.0933, 0.2406, 0.8058], ["O", 0.8537, 0.5598, 0.9034], ["O", 0.5342, 0.6634, 0.6723], ["Ta", 0.1755, 0.1774, 0.9431], ["N", 0.8144, 0.1674, 0.9619], ["O", 0.4877, 0.9936, 0.6199], ["O", 0.3137, 0.0623, 0.7183], ["O", 0.1383, 0.7811, 0.7421], ["O", 0.0225, 0.5107, 0.9659], ["O", 0.5515, 0.8122, 0.8044], ["O", 0.2908, 0.8053, 0.91], ["O", 0.2954, 0.2349, 0.91], ["O", 0.5156, 0.0265, 0.9648], ["O", 0.8641, 0.0195, 0.7763], ["Hf", 0.4879, 0.6809, 0.7674], ["O", 0.321, 0.1668, 0.966], ["O", 0.6425, 0.1013, 0.7853], ["Ta", 0.7575, 0.6458, 0.8856], ["Ta", 0.0376, 0.0271, 0.7929], ["O", 0.4896, 0.4058, 0.6772], ["O", 0.1599, 0.8114, 0.9643], ["O", 0.5666, 0.5287, 0.9098], ["O", 0.0859, 0.8639, 0.6823], ["Hf", 0.5095, 0.3236, 0.6391], ["Ta", 0.3678, 0.9712, 0.8802], ["O", 0.8879, 0.7537, 0.7261], ["O", 0.9377, 0.8369, 0.8042], ["O", 0.9895, 0.0189, 0.6191]]}, "definitions": "The barrier for holes is the channel's valence edge less the insulator's, and that for electrons is the insulator's conduction edge less the channel's. By our own rule, the glass's valence edge passes over one filled level for every 20 anions, which in oxides usually puts it 0.2 to 0.7 eV under the highest, and with nitrogen can put it further. Its conduction edge passes over up to as many empty levels that are spread over fewer than ten atoms.", "run_times": ["r²SCAN and HSE06 on the channel's crystal (8 atoms): 8 s on 16 vCPUs (Intel Xeon).", "melt, quench and vibrations of the glass with PET-MAD, 6 runs (99 atoms): 874 to 940 s each on 4 vCPUs (Intel Xeon).", "r²SCAN relaxation of the glass in the DFT code, 6 runs (99 atoms): 133 to 1,050 s each on 16 vCPUs (AMD EPYC, Intel Xeon).", "levels of the glass in the DFT code, once with HSE06 and twice with dielectric-dependent PBE0, 6 runs (99 atoms): 275 to 479 s each on 16 vCPUs (AMD EPYC, Intel Xeon).", "melt and quench of the insulator on the channel with PET-MAD, 10 runs (278 atoms): 1,269 to 2,013 s each on 16 vCPUs (AMD EPYC).", "r²SCAN relaxation of the stack in the DFT code, 10 runs (374 atoms): 279 to 721 s each on 16 vCPUs (AMD EPYC, Intel Xeon)."]}